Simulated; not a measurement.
{"series": "Loss of NHiPr from Si(NHiPr)Z3 as a radical, in the gas", "what_changes": "the ligand Z, which stays", "about": "These values are gathered from the members' own records, and the series may have further members that aren't given here. A pair of members is compared in the methods that have both. The methods disagree on it if two put it in opposite orders, each by more than any stated margin, and it's otherwise too close to tell if one is within that margin. Signs are counted likewise. A percentage is null where the mean size is within the margin. Agreement between methods doesn't show that they're right.", "quantities": [{"quantity": "the reaction's enthalpy at 298 K, in kJ/mol", "methods_and_checks": ["Single points, in Gaussian bases, on PBE0-D3(BJ) structures, with shared vibrational and spin–orbit terms. CCSD(T) is in a triple-zeta basis, with MP2's correction to quadruple zeta. A member may never have been made. The check that follows covers only the members that are marked as within it. On 36 measured main-group bond enthalpies (nearly all to H, halogens or alkyls, and none of them to Ga or In), ωB97M-V is off by a mean of 10 kJ/mol (3.1%), and passes the marks that were set beforehand."], "members": [{"member": "SiH3(NHiPr) (Z = H)", "ωB97M-V": 407.3, "PBE0-D3(BJ)": 384.6, "r²SCAN-D4": 370.8, "ωB97M(2)": 409.3, "CCSD(T)": 402.7}, {"member": "SiMe3(NHiPr) (Z = Me)", "ωB97M-V": 436.0, "PBE0-D3(BJ)": 407.5, "r²SCAN-D4": 395.7, "ωB97M(2)": 435.5, "CCSD(T)": 430.0}, {"member": "SiF3(NHiPr) (Z = F)", "ωB97M-V": 478.9, "PBE0-D3(BJ)": 453.8, "r²SCAN-D4": 441.5, "ωB97M(2)": 476.3, "CCSD(T)": 476.6}, {"member": "SiCl3(NHiPr) (Z = Cl)", "ωB97M-V": 445.4, "PBE0-D3(BJ)": 419.6, "r²SCAN-D4": 405.2, "ωB97M(2)": 448.5, "CCSD(T)": 443.3}, {"member": "Si(NHiPr)(NMe2)3 (Z = NMe2, dimethylamido)", "ωB97M-V": 453.1, "PBE0-D3(BJ)": 421.9, "r²SCAN-D4": 406.2, "ωB97M(2)": 449.9, "CCSD(T)": 445.6}, {"member": "Si(NHiPr)(OMe)3 (Z = OMe, methoxo)", "ωB97M-V": 467.3, "PBE0-D3(BJ)": 438.8, "r²SCAN-D4": 424.7, "ωB97M(2)": 464.7, "CCSD(T)": 462.6}], "agreement": {"margin": 4.0, "all methods": {"on_each_member's_sign": {"agree": 6, "disagree": 0}, "on_each_pair's_order": {"agree": 14, "disagree": 0, "too_close_to_tell": 1}}, "PBE0-D3(BJ) against ωB97M-V": {"on_each_member's_sign": {"agree": 6, "disagree": 0}, "on_each_pair's_order": {"agree": 14, "disagree": 0, "too_close_to_tell": 1}, "mean_difference": -27.0, "mean_absolute_difference_as_percent_of_the_mean_size": 6.0, "mean_absolute_difference_in_changes_between_members_as_percent_of_their_mean_size": 12.1}, "r²SCAN-D4 against ωB97M-V": {"on_each_member's_sign": {"agree": 6, "disagree": 0}, "on_each_pair's_order": {"agree": 14, "disagree": 0, "too_close_to_tell": 1}, "mean_difference": -40.7, "mean_absolute_difference_as_percent_of_the_mean_size": 9.1, "mean_absolute_difference_in_changes_between_members_as_percent_of_their_mean_size": 14.7}, "ωB97M(2) against ωB97M-V": {"on_each_member's_sign": {"agree": 6, "disagree": 0}, "on_each_pair's_order": {"agree": 14, "disagree": 0, "too_close_to_tell": 1}, "mean_difference": -0.633, "mean_absolute_difference_as_percent_of_the_mean_size": 0.5, "mean_absolute_difference_in_changes_between_members_as_percent_of_their_mean_size": 10.3}, "CCSD(T) against ωB97M-V": {"on_each_member's_sign": {"agree": 6, "disagree": 0}, "on_each_pair's_order": {"agree": 14, "disagree": 0, "too_close_to_tell": 1}, "mean_difference": -4.53, "mean_absolute_difference_as_percent_of_the_mean_size": 1.0, "mean_absolute_difference_in_changes_between_members_as_percent_of_their_mean_size": 8.3}}}, {"quantity": "the length of the bond that breaks, in Å", "methods_and_checks": ["Relaxed in PBE0-D3(BJ), in the DFT code. On 33 measured gas-phase bond lengths, PBE0-D3(BJ) is off by a mean of 0.009 Å (0.5%), and passes the marks that were set beforehand."], "members": [{"member": "SiH3(NHiPr) (Z = H)", "PBE0-D3(BJ)": 1.714}, {"member": "SiMe3(NHiPr) (Z = Me)", "PBE0-D3(BJ)": 1.724}, {"member": "SiF3(NHiPr) (Z = F)", "PBE0-D3(BJ)": 1.667}, {"member": "SiCl3(NHiPr) (Z = Cl)", "PBE0-D3(BJ)": 1.673}, {"member": "Si(NHiPr)(NMe2)3 (Z = NMe2, dimethylamido)", "PBE0-D3(BJ)": 1.715}, {"member": "Si(NHiPr)(OMe)3 (Z = OMe, methoxo)", "PBE0-D3(BJ)": 1.693}]}]}